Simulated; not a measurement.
{"formula": "Pb2ZrTiO6", "space_group": "R3m", "property": "a dopant's or impurity's charge states, levels and formation energy", "of": {"defect": "Sc on Pb's site", "site": ["Pb", "3a", 0, 0, 0.4975]}, "series": ["Guests on Pb's site in Pb2ZrTiO6 (R3m)", "Sc on Pb's site in different crystals"], "results": {"r²SCAN": {"method": {"name": "r²SCAN supercell at one k-point, searched from several starting structures in PBEsol, corrected for its size, and set against HSE06's band edges, with the energies of the states that are stable or nearly so from a larger supercell of 130 atoms", "program": "VASP 6.6.1 for the supercells and the alignment of the band edges, and our DFT code for the host's permittivities, gap in HSE06 and competing phases, with our own scripts for the search, the relaxations and the size correction", "known_error": "As it's run here, 16 levels of single donors were 0.12 eV from measured ones on average, or 39% of their mean depth. It gave no value for 4 more, which may be the harder ones. The tests of the method as it's run here weren't blind: the calculation, and our rules for which values count, were refined after results on those cases had been seen, though nothing was fitted to them. With earlier builds and no larger supercell, a blind test missed our pass mark on 20 donors, whose depths were 0.15 eV from measured ones on average (75% of the mean depth). Formation energies were checked only for 8 interstitial 3d metals in Si, and were 0.43 eV (16%) from measured ones on average, and mostly too low.", "formation_energies": "They are VASP's, all lowered by 0.08 eV, which is our DFT code's difference from it on single points at a charge of +1, each with its own elements. That is because VASP's PAW files here are lighter."}, "values": {"host_band_gap_in_HSE06_eV": 3.88, "stable_charges": [1], "further_charges_may_be_stable": true, "transition_levels": [], "formation_energy_with_fermi_level_at_valence_band_top_eV": {"+1": -0.57}, "formation_energy_with_fermi_level_in_mid_gap_eV": 1.37, "growth_for_these_energies": {"favours_the_defect": "most", "chemical_potentials_from_elements_at_0_K_eV": {"Sc": -5.92, "Pb": 0.0}, "in_equilibrium_with": ["the phases into which the crystal would decompose, in its place", "elemental Pb", "solid PbO from the Materials Project", "solid Sc₂O₃ from the Materials Project"]}}, "bader_charges": {"method": "Bader's partition of r²SCAN's density in our DFT code, on VASP's structures and spins, in units of e. They are usually much smaller than formal charges.", "by_the_cell's_charge": {"+1": {"guest": 2.09, "atom_that_it_replaces": 1.4, "nearest_neighbours": [{"element": "O", "count": 5, "mean_charge": -1.32}]}}}, "second_code": {"method": "Our DFT code repeated the stable states in r²SCAN as single points on VASP's structures and spins, with its own PAW files and its own energies of the elements. It then searched each for a lower electronic state, with the spin free and the atoms held. The structures, the band edges, any change in a larger supercell and any hydrogen-like estimate are taken from the first calculation, so those aren't checked. For a localised carrier only the closed shell at its structure was repeated, since its energy is taken from that.", "formation_energy_from_the_elements_in_mid_gap": {"VASP_eV": -4.46, "dft_eV": -4.55, "difference_as_percent": -1.9}, "search_by_charge": {"+1": "It found no state more than 0.05 eV lower."}}}, "HSE06": {"method": {"name": "HSE06 supercell at one k-point, with the atoms relaxed from where r²SCAN left them after a search in PBEsol, and corrected for its size, with r²SCAN's changes of energy in a larger supercell of 130 atoms", "program": "Our DFT code, after the semilocal runs in VASP 6.6.1, with our own scripts for the search, the relaxations and the size correction", "known_error": "As it's run here, 19 levels of single donors were 0.10 eV from measured ones on average, or 32% of their mean depth. It gave no value for 1 more, which may be the harder ones. The tests of the method as it's run here weren't blind: the calculation, and our rules for which values count, were refined after results on those cases had been seen, though nothing was fitted to them. With an earlier build of VASP, no larger supercell and the atoms held, a blind test missed our pass mark on 20 donors, whose depths were 0.13 eV from measured ones on average (59% of the mean depth)."}, "values": {"host_band_gap_eV": 3.92, "stable_charges": null, "transition_levels": [{"charges": "+1/0", "above_valence_band_eV": null, "below_conduction_band_eV": null}]}}, "DD-RSH-CAM": {"method": {"name": "DD-RSH-CAM supercell at one k-point, with the atoms relaxed from where r²SCAN left them after a search in PBEsol, and corrected for its size, with r²SCAN's changes of energy in a larger supercell of 130 atoms", "program": "Our DFT code, after the semilocal runs in VASP 6.6.1, with our own scripts for the search, the relaxations and the size correction", "known_error": "As it's run here, 20 levels of single donors were 0.15 eV from measured ones on average, or 50% of their mean depth, and mostly too deep. The tests of the method as it's run here weren't blind: the calculation, and our rules for which values count, were refined after results on those cases had been seen, though nothing was fitted to them. With an earlier build of VASP, no larger supercell and the atoms held, a blind test missed our pass mark on 17 donors, whose depths were 0.19 eV from measured ones on average (79% of the mean depth)."}, "values": {"host_band_gap_eV": 4.42, "stable_charges": null, "transition_levels": [{"charges": "+1/0", "above_valence_band_eV": null, "below_conduction_band_eV": null}]}}}, "formation_energy_from_the_elements_in_mid_gap": {"about": "The guest comes from its element at 0 K, and any atom that it replaces returns to its own, so no compound limits their chemical potentials. The Fermi level is in the middle of HSE06's gap, and each method has its own lowest charge there. The elements have r²SCAN's structures and magnetic orders in each method, but for weak moments and moves worth under 0.05 eV, and any change that r²SCAN found in a larger supercell is added in each. Unless it's noted otherwise, the r²SCAN and rev-vdW-DF2 values are VASP's, shifted by our DFT code's difference from it on single points in r²SCAN. The HSE06 value comes from the same code and supercells as its levels, with no dispersion forces. The rev-vdW-DF2 value comes from single points in VASP on r²SCAN's structures and spins, at each charge within 0.5 eV of the lowest in r²SCAN. HSE06's and rev-vdW-DF2's formation energies haven't been checked against measurements. HSE06's value rests on elemental Sc, and a hybrid is poorly suited to a metal with partly filled d bands.", "r²SCAN": {"program": "VASP, shifted towards our DFT code", "charge": 1, "energy_eV": -4.55}, "HSE06": {"program": "our DFT code", "charge": 1, "energy_eV": -4.85, "by_charge_with_fermi_level_at_valence_band_top_eV": {"+1": -6.81}}, "rev-vdW-DF2": {"program": "VASP, shifted towards our DFT code", "charge": 1, "energy_eV": -4.34}, "agreement": {"on_the_sign": "they agree", "spread_eV": 0.51, "spread_as_percent_of_the_mean_size": 11}}, "explaining_quantities": {"about": "These are for the first supercell, and the charges that came out stable, except those whose energy is only an estimate. Each functional relaxes from the last one's structure, and stops once it's predicted to gain under 8 meV more (16 in r²SCAN, after its first step), so distances may be a few hundredths of an Å off its own minimum, or still the last one's. One k-point can split bonds that should be equal, by as much as 6% for a soft centre in a narrow gap, and so a splitting of that size doesn't show a real distortion. A guest's move off its site may be false too. Orbitals are Kohn–Sham ones at the supercell's one k-point, which misses the band edges, and count from that functional's own valence-band top with no correction for the cell's charge, so they aren't transition levels. The nearest atoms needn't all be bonded.", "host_band_edges_on_r²SCAN's_structure_with_the_mean_potentials_aligned": {"r²SCAN": {"valence_band_top_eV": 0.0, "conduction_band_bottom_eV": 2.99}, "HSE06": {"valence_band_top_eV": -0.43, "conduction_band_bottom_eV": 3.45}}, "host_static_permittivity_in_r²SCAN_principal_values": [30.0, 177.4, 177.4], "r²SCAN": {"moments_and_shares": "within VASP's atomic spheres", "nearest_atoms_of_the_replaced_atom_Å": {"O": [2.5, 2.5, 2.5, 2.88, 2.89, 2.89, 2.91, 2.91, 2.91]}, "by_charge": {"+1": {"nearest_atoms_Å": {"O": [2.03, 2.11, 2.15, 2.2, 2.22, 2.85, 3.19], "Ti": [2.97], "Zr": [3.18]}, "guest_off_its_site_Å": 0.82, "largest_move_of_a_host_atom_Å": 0.59, "the_cell's_moment_μB": 0, "highest_filled_orbital": {"eV": -0.24, "percent_on_the_guest": 0}, "lowest_empty_orbital": {"eV": 3.01, "percent_on_the_guest": 1}}, "0": {"is_settled": false, "nearest_atoms_Å": {"O": [2.02, 2.11, 2.16, 2.22, 2.22, 2.89], "Ti": [2.9], "Zr": [3.18, 3.19]}, "guest_off_its_site_Å": 0.87, "largest_move_of_a_host_atom_Å": 0.58, "percent_of_the_trapped_carrier_on_the_guest": 3}}}, "HSE06": {"moments_and_shares": "Hirshfeld's and Voronoi's, in our DFT code", "nearest_atoms_of_the_replaced_atom_Å": {"O": [2.47, 2.47, 2.48, 2.89, 2.9, 2.9, 2.92, 2.92, 2.93]}, "by_charge": {"+1": {"is_settled": false, "nearest_atoms_Å": {"O": [2.01, 2.06, 2.15, 2.18, 2.24, 2.93], "Ti": [2.96], "Zr": [3.17, 3.19]}, "guest_off_its_site_Å": 0.88, "largest_move_of_a_host_atom_Å": 0.59, "the_cell's_moment_μB": 0, "highest_filled_orbital": {"eV": -0.28, "percent_on_the_guest": 0}, "lowest_empty_orbital": {"eV": 4.02, "percent_on_the_guest": 1}}, "0": {"is_settled": false, "nearest_atoms_Å": {"O": [2.0, 2.08, 2.15, 2.19, 2.24, 2.93], "Ti": [2.9], "Zr": [3.17, 3.18]}, "guest_off_its_site_Å": 0.89, "largest_move_of_a_host_atom_Å": 0.59, "the_cell's_moment_μB": 1, "moment_on_the_guest_μB": 0.02, "highest_filled_orbital": {"eV": 2.31, "percent_on_the_guest": 2}, "lowest_empty_orbital": {"eV": 4.07, "percent_on_the_guest": 1}}}}, "DD-RSH-CAM": {"moments_and_shares": "Hirshfeld's and Voronoi's, in our DFT code", "nearest_atoms_of_the_replaced_atom_Å": {"O": [2.44, 2.45, 2.45, 2.89, 2.9, 2.9, 2.92, 2.92, 2.93]}, "by_charge": {"+1": {"is_settled": false, "nearest_atoms_Å": {"O": [2.0, 2.03, 2.15, 2.16, 2.28, 2.99, 3.2], "Ti": [2.97], "Zr": [3.15]}, "guest_off_its_site_Å": 0.88, "largest_move_of_a_host_atom_Å": 0.58, "the_cell's_moment_μB": 0, "highest_filled_orbital": {"eV": -0.27, "percent_on_the_guest": 0}, "lowest_empty_orbital": {"eV": 4.71, "percent_on_the_guest": 2}}, "0": {"is_settled": false, "nearest_atoms_Å": {"O": [1.99, 2.04, 2.15, 2.16, 3.0], "Ti": [2.91], "Zr": [3.17, 3.19]}, "guest_off_its_site_Å": 0.91, "largest_move_of_a_host_atom_Å": 0.56, "the_cell's_moment_μB": 1, "moment_on_the_guest_μB": 0.01, "highest_filled_orbital": {"eV": 1.53, "percent_on_the_guest": 1}, "lowest_empty_orbital": {"eV": 4.76, "percent_on_the_guest": 1}}}}}, "structure": {"host": {"relaxed_in": "r²SCAN", "relaxed_by": "our DFT code", "cell": {"a": 5.734, "c": 14.243}, "sites": [["Pb", "3a", 0, 0, 0], ["Pb", "3a", 0, 0, 0.4975], ["Zr", "3a", 0, 0, 0.7297], ["Ti", "3a", 0, 0, 0.2297], ["O", "9b", 0.1667, 0.8333, 0.2936], ["O", "9b", 0.1768, 0.8232, 0.7988]], "starting_structure": "a calculated one from the Materials Project"}, "defect_in_r²SCAN": {"supercell_vectors_Å": [[5.734, -6.621, -4.748], [-2.867, 8.276, -4.748], [5.734, 6.621, 4.748]], "the_16_nearest_atoms_from_the_guest_by_charge_Å": {"+1": [["O", 0.79, 0.81, 1.69], ["O", 2.03, 0.15, -0.56], ["O", 0.42, -1.99, -0.7], ["O", -0.79, -1.38, 1.52], ["O", 0.39, 2.09, -0.64], ["O", -2.08, 1.11, 1.62], ["Ti", 2.21, 1.84, 0.74], ["Zr", -0.76, 0.12, 3.08], ["O", 0.7, -0.54, -3.06], ["Zr", 2.22, -1.57, -1.7], ["Ti", -0.8, -3.15, 0.72], ["O", -2.23, -2.57, -0.62], ["Pb", 2.15, -1.62, 2.21], ["O", -3.62, 0.25, -0.64], ["Pb", 1.95, 1.78, -2.63], ["O", -0.9, 1.82, -3.15]], "0, not settled": [["O", 0.7, 0.8, 1.72], ["O", 2.01, 0.13, -0.6], ["O", 0.37, -2.0, -0.72], ["O", -0.85, -1.39, 1.5], ["O", 0.35, 2.1, -0.64], ["O", -2.14, 1.09, 1.61], ["Ti", 2.17, 1.8, 0.68], ["Zr", -0.8, 0.13, 3.07], ["Zr", 2.17, -1.58, -1.72], ["O", 0.67, -0.56, -3.11], ["Ti", -0.83, -3.14, 0.69], ["Pb", 2.13, -1.61, 2.21], ["O", -2.29, -2.58, -0.64], ["O", -3.65, 0.27, -0.66], ["Pb", 1.95, 1.8, -2.64], ["O", -0.94, 1.84, -3.17]]}}}, "notes": {"on all the methods": ["Charges from +1 to −1 were calculated, in a supercell of 60 atoms whose images lie 10.0 Å apart. There, at one mean-value k-point, away from Γ, VASP relaxed 34 defect structures with PBEsol, and then, with r²SCAN, the best at each charge that the defect held. A relaxation stops, often at its first step in the second functional, once it is predicted to gain under 4 meV more in the first or 8 meV in the second (16 after its first step), and that gain is counted. One that runs out of steps may have up to 50 meV left. The size correction (after Kumagai and Oba) uses a static permittivity of 30 to 177 by axis. Of the structures in PBEsol, 12 began from random distortions on the reported site, at a charge of +1, and two of these came to no usable end. Where PBEsol left other forms near the best there, the lowest few were relaxed in r²SCAN too. That stage found no clearly lower state that is counted. Since the first supercell's size can decide between close structures, one more of them, at a charge of +1, was relaxed in r²SCAN in a larger one too. No clearly lower state came of that. Each of two sites of Pb had its own search through the charges. The numbers here are for the site Pb2, on which the defect costs least in r²SCAN, to within 0.05 eV, at a charge of 0.", "The levels on the other site are only for information, and are from r²SCAN's energies in the first supercell, counted from HSE06's valence-band top. On Pb1 it costs 0.06 eV more in mid-gap, and has (+1/0) at 3.24 eV.", "Only the nearest neighbours are listed, so longer bonds may be left out.", "An element's sites are numbered in the order in which the structure lists them.", "Every value leaves out spin–orbit coupling, which in r²SCAN narrows the host's gap by 0.03 eV (1%).", "The host was relaxed with its symmetry kept. On a coarser k-mesh that both codes took, VASP's gap with the supercell's PAW files differs from our DFT code's in HSE06 by −0.056 eV (−1.4%), and in DD-RSH-CAM by +0.013 eV (+0.3%). The conduction-band bottom is set by our DFT code's gap, so depths below it from VASP's cells would change by as much against VASP's own.", "DD-RSH-CAM's share of exact exchange comes from the electronic permittivity in r²SCAN, and wasn't made self-consistent. Fitted to the screening in the random-phase approximation on r²SCAN's bands, its inverse range is 1.40 Å⁻¹.", "The search can still miss a lower structure. In 91 settled defects of a random sample, twelve further random starting structures at each charge that they held lowered the least energy at some Fermi level by over 0.1 eV in 11, in r²SCAN's first supercell. The median of those falls was 0.4 eV (17% of the gap), and the largest 1.9 eV. Counting unstable charges too, 27 of 424 states fell by over 0.1 eV. This record's values include no such further random structures.", "To scale any error here, 0.1 eV is 2.6% of this crystal's gap in HSE06. The tests and other runs of ours that the methods' notes cite mostly used earlier builds of the programs."], "on r²SCAN": ["Aligned by the mean electrostatic potential, HSE06's valence-band top lies 0.43 eV below r²SCAN's, and its conduction-band bottom 0.46 eV above r²SCAN's, whose gap is 2.99 eV with the supercell's settings. Unless it is said below, a deep level stays put while those edges move, so its depth changes by that edge's shift.", "With r²SCAN, VASP also relaxed the states that are stable or nearly so in a larger supercell, of 130 atoms whose images lie 12.8 Å apart, and corrected them likewise. That changed their energies by −0.01 eV at +1 and +0.02 eV at 0 with the electron trapped. The results include those changes, while the structures and the relaxation that follows a capture are the first cell's. Any other charge takes the change of the nearest one that was repeated without a trapped carrier. Counting from the valence-band top, the first cell alone gave (+1/0) at 3.33 eV. Not all of that is settled.", "It isn't known whether the defect can turn negative.", "At a charge of +1, it has 5 O at 2.03 to 2.22 Å, where Pb had 9 O at 2.48 to 2.90 Å (of which 4 O are now 2.85 to 3.80 Å away), and lies 0.8 Å off the site. At a charge of 0 the defect has the localised electron. 80% of its orbital is on one Ti. The Ti's 6 bonds to O, of 1.84 to 2.30 Å, change by between −0.03 and +0.15 Å.", "These energies put the crystal 31 meV per atom above its competing phases of other formulas, so it is taken as level with them, which narrows the chemical potentials' range or fixes them.", "The following capture's numbers are only for information, and aren't settled, since the energy of one of its two charges isn't. At a charge of 0 the defect can capture a hole from the valence-band top, which frees 3.37 eV. The atoms then move, by 2.5 amu^½ Å in mass-weighted distance, and give 0.74 eV to phonons, so the emission peaks at 2.63 eV. Of that relaxation, 0.26 eV is the correction for the cell's size, mostly for the ions' polarisation beyond it. The motion and its forces are only those within the cell. By the forces that set off that motion, the phonons' mean energy is 78 meV, and so the Huang–Rhys factor is 9.5. That makes the band 0.56 eV wide at half its height in the cold, and 0.59 eV at 300 K. The two states' parabolas cross 2.3 eV up, which is the classical barrier to capture without light. Any error in HSE06's gap passes into these energies.", "At a charge of +1 at least one starting structure didn't settle, or moved atoms too far out for this cell, and is left out. Where Sc has a partly filled d or f shell, its levels are less sure, since r²SCAN misplaces such a shell. At a charge of −1 the extra electrons spread widely from each of the search's usual starting structures that settled in PBEsol, whose conduction band lies too low. So four distorted starting structures were relaxed again at a k-point where that band lies 0.11 eV higher. None gave a settled structure with those electrons localised in the gap. A DX centre isn't ruled out.", "An electron traps itself beside it by 0.51 eV, and in the perfect crystal by 0.39 eV, so the defect hardly binds it, and the energy and levels at a charge of 0 aren't counted.", "These numbers aren't settled, and are only for information. With the Fermi level at the valence-band top, the formation energy came out at 2.80 eV at a charge of 0. A localised carrier's energy is from an orbital of the distorted cell without it, and moves with its band edge from r²SCAN to HSE06. Counted from the valence-band top, the runs put the level (+1/0) at 3.37 eV.", "O₂ is taken as no richer than at 1000 K and 1 bar, and all else is at 0 K. With the Fermi level less than 0.57 eV above the valence-band top its energy is below zero, so it would form until it had pushed the Fermi level back.", "In such a compound of Pb and Ti, HSE06's gap may be too wide as well as too narrow, and the levels' depths err with it. The edges' error also passes into the formation energies of charged states, and of those with a shallow or localised carrier.", "The chemical potentials rest on energies at 0 K in r²SCAN, by our DFT code, of the elements, the host and any competing phases, each relaxed within its symmetry and searched for lower magnetic states in small cells. Those phases were picked from lists of known and predicted crystals by earlier calculations and learned potentials' estimates, so one may have been missed. Unmeasured cells that seem to be only the host with a little of the guest weren't counted."], "on HSE06": ["Our DFT code then relaxed the perfect cell and two of the defect's structures in HSE06, on the same lattice. The perfect cell's atoms moved by up to 0.04 Å, which gained 0.07 eV, and the defect's structures were given the same moves beforehand. The valence-band top and the gap of 3.92 eV are HSE06's by our DFT code for the crystal's own cell, whose atoms were relaxed likewise, but on a k-mesh and with its symmetry kept. That widened the gap by 0.04 eV.", "The study in r²SCAN has these doubts. An electron traps itself beside it by 0.51 eV, and in the perfect crystal by 0.39 eV, so the defect hardly binds it, and the energy and levels at a charge of 0 aren't counted. The hybrid started only from its structures, so a level beside a charge of 0 isn't settled here either.", "At each structure's end our DFT code searched for a lower electronic state, with the net spin free. The atoms were held in that search, so it can miss a state that is lower only once they have moved. For the states that count it found none more than 0.03 eV lower.", "With r²SCAN, VASP also relaxed the states that are stable or nearly so in a larger supercell, of 130 atoms whose images lie 12.8 Å apart, and corrected them likewise. That changed their energies by −0.01 eV at +1 and +0.02 eV at 0. HSE06 wasn't run in that cell, and its energies at those charges are given the same changes. Any other charge takes the change of the nearest one that was repeated without a trapped carrier. Where its own electron is spread and not trapped, that state takes the change of the one without it.", "As the Fermi level rises through the gap, the defect's charge seems to go from +1 to 0. (+1/0) isn't settled, and came out 3.29 eV above the valence-band top and 0.62 eV below the conduction-band bottom. No negative state was found to be stable in the gap (but no starting structure put a second electron into the first one's distortion).", "Counting from the valence-band top, the study from r²SCAN's energies, in HSE06's gap of 3.88 eV on r²SCAN's structure, has (+1/0) at 3.37 eV. That study's energy at a charge of 0 isn't plain r²SCAN's, whose self-interaction tends to spread a carrier. The trapped electron's energy is taken from its orbital, as calculated in the same structure without that carrier. Not all of that study's levels are settled.", "At a charge of +1, it has 5 O at 2.01 to 2.24 Å, where Pb had 9 O at 2.44 to 2.92 Å (of which 4 O are now 2.93 to 3.81 Å away), and lies 0.9 Å off the site. At a charge of 0, with one unpaired electron and 81% of the atoms' spin on one Ti, it has 5 O at 2.00 to 2.24 Å, where Pb had 9 O at 2.44 to 2.92 Å (of which 4 O are now 2.93 to 3.83 Å away), and lies 0.9 Å off the site.", "The defect's own relaxation in HSE06 gained 0.09 eV at +1 and 0.07 eV at 0. With self-interaction taken out, the study in r²SCAN traps an electron 0.51 eV from the conduction-band bottom, at a charge of 0. Methods can differ by half an eV or more on such a carrier, even on one structure.", "The following capture's numbers are only for information, and aren't settled, since its level isn't. At a charge of 0 the defect can capture a hole from the valence-band top, which frees 3.29 eV. The atoms then move, by 3.1 amu^½ Å in mass-weighted distance, and give 0.99 eV to phonons, so the emission peaks at 2.31 eV. Of that relaxation, 0.28 eV is the correction for the cell's size, mostly for the ions' polarisation beyond it. The motion and its forces are only those within the cell. By the forces that set off that motion, the phonons' mean energy is 76 meV, and so the Huang–Rhys factor is 13. That makes the band 0.65 eV wide at half its height in the cold, and 0.68 eV at 300 K. The two states' parabolas cross 1.3 eV up, which is the classical barrier to capture without light. Any error in HSE06's gap passes into these energies.", "At a charge of +1 at least one starting structure didn't settle, or moved atoms too far out for this cell, and is left out. Where Sc has a partly filled d or f shell, its levels are less sure, since its starting structures and spins come from semilocal functionals, and a hybrid too can misplace such a shell. At a charge of −1 the extra electrons spread widely from each of the search's usual starting structures that settled in PBEsol, whose conduction band lies too low. So four distorted starting structures were relaxed again at a k-point where that band lies 0.11 eV higher. None gave a settled structure with those electrons localised in the gap. A DX centre isn't ruled out.", "In such a compound of Pb and Ti, HSE06's gap may be too wide as well as too narrow, and the levels' depths err with it."], "on DD-RSH-CAM": ["Our DFT code then relaxed the perfect cell and two of the defect's structures in DD-RSH-CAM, on the same lattice. The perfect cell's atoms moved by up to 0.06 Å, which gained 0.17 eV, and the defect's structures were given the same moves beforehand. The valence-band top and the gap of 4.42 eV are DD-RSH-CAM's by our DFT code for the crystal's own cell, whose atoms were relaxed likewise, but on a k-mesh and with its symmetry kept. That widened the gap by 0.05 eV. DD-RSH-CAM's share of exact exchange falls from 100% at short range to 16% at long range, which is the inverse of the crystal's electronic permittivity, and is half way between at 0.3 Å. Where a band edge is made of d levels whose shell isn't full, DD-RSH-CAM's gap can be far too wide: by 1 to 3 eV in the monoxides from MnO to NiO (Liu et al., 2020, J. Phys.: Condens. Matter 32, 015502). In our tests it is 0.7 eV too wide in TiO₂, whose shell is empty, and in LiCoO₂, whose cobalt has no moment, it is 6.5 eV where HSE06 gives 4.2.", "The study in r²SCAN has these doubts. An electron traps itself beside it by 0.51 eV, and in the perfect crystal by 0.39 eV, so the defect hardly binds it, and the energy and levels at a charge of 0 aren't counted. The hybrid started only from its structures, so a level beside a charge of 0 isn't settled here either.", "At each structure's end our DFT code searched for a lower electronic state, with the net spin free. The atoms were held in that search, so it can miss a state that is lower only once they have moved. For the states that count it found none more than 0.03 eV lower.", "With r²SCAN, VASP also relaxed the states that are stable or nearly so in a larger supercell, of 130 atoms whose images lie 12.8 Å apart, and corrected them likewise. That changed their energies by −0.01 eV at +1 and +0.02 eV at 0. DD-RSH-CAM wasn't run in that cell, and its energies at those charges are given the same changes. Any other charge takes the change of the nearest one that was repeated without a trapped carrier. Where its own electron is spread and not trapped, that state takes the change of the one without it.", "As the Fermi level rises through the gap, the defect's charge seems to go from +1 to 0. (+1/0) isn't settled, and came out 3.36 eV above the valence-band top and 1.06 eV below the conduction-band bottom. No negative state was found to be stable in the gap (but no starting structure put a second electron into the first one's distortion).", "Counting from the valence-band top, the study from r²SCAN's energies, in HSE06's gap of 3.9 eV, has (+1/0) at 3.37 eV. That puts (+1/0) 0.51 eV below HSE06's conduction-band bottom. That study's energy at a charge of 0 isn't plain r²SCAN's, whose self-interaction tends to spread a carrier. The trapped electron's energy is taken from its orbital, as calculated in the same structure without that carrier. Not all of that study's levels are settled.", "At a charge of +1, it has 5 O at 2.00 to 2.28 Å, where Pb had 9 O at 2.42 to 2.92 Å (of which 4 O are now 2.99 to 3.86 Å away), and lies 0.9 Å off the site. At a charge of 0, with one unpaired electron and 84% of the atoms' spin on one Ti, it has 5 O at 1.99 to 2.30 Å, where Pb had 9 O at 2.42 to 2.92 Å (of which 4 O are now 3.00 to 3.85 Å away), and lies 0.9 Å off the site.", "The defect's own relaxation in DD-RSH-CAM gained 0.21 eV at +1 and 0.22 eV at 0. With self-interaction taken out, the study in r²SCAN traps an electron 0.51 eV from the conduction-band bottom, at a charge of 0. Methods can differ by half an eV or more on such a carrier, even on one structure.", "The following capture's numbers are only for information, and aren't settled, since its level isn't. At a charge of 0 the defect can capture a hole from the valence-band top, which frees 3.36 eV. The atoms then move, by 3.5 amu^½ Å in mass-weighted distance, and give 1.18 eV to phonons, so the emission peaks at 2.18 eV. Of that relaxation, 0.30 eV is the correction for the cell's size, mostly for the ions' polarisation beyond it. The motion and its forces are only those within the cell. By the forces that set off that motion, the phonons' mean energy is 78 meV, and so the Huang–Rhys factor is 15. That makes the band 0.71 eV wide at half its height in the cold, and 0.75 eV at 300 K. The two states' parabolas cross 1.0 eV up, which is the classical barrier to capture without light. Any error in DD-RSH-CAM's gap passes into these energies.", "At a charge of +1 at least one starting structure didn't settle, or moved atoms too far out for this cell, and is left out. Where Sc has a partly filled d or f shell, its levels are less sure, since its starting structures and spins come from semilocal functionals, and a hybrid too can misplace such a shell. At a charge of −1 the extra electrons spread widely from each of the search's usual starting structures that settled in PBEsol, whose conduction band lies too low. So four distorted starting structures were relaxed again at a k-point where that band lies 0.11 eV higher. None gave a settled structure with those electrons localised in the gap. A DX centre isn't ruled out."]}, "run_times": ["HSE06 single point, with a search for lower states, in our DFT code, 2 runs (60 atoms): 232 to 260 s each on 8 vCPUs (AMD EPYC, Intel Xeon).", "HSE06 relaxation, with a search for lower states, in our DFT code, 3 runs (60 atoms): 218 to 1,191 s each on 8 vCPUs (AMD EPYC, Intel Xeon).", "HSE06 band edges of the host in our DFT code (10 atoms): 26 s on 16 vCPUs (AMD EPYC).", "HSE06 relaxation of the host's own cell in our DFT code (10 atoms): 149 s on 8 vCPUs (Intel Xeon).", "HSE06 band edges of the host in our DFT code (10 atoms): 80 s on 8 vCPUs (Intel Xeon).", "DD-RSH-CAM single point, with a search for lower states, in our DFT code, 2 runs (60 atoms): 187 to 562 s each on 8 vCPUs (AMD EPYC, Intel Xeon).", "DD-RSH-CAM relaxation, with a search for lower states, in our DFT code, 4 runs (60 atoms): 348 to 2,556 s each on 8 vCPUs (AMD EPYC, Intel Xeon).", "DD-RSH-CAM band edges of the host in our DFT code (10 atoms): 46 s on 16 vCPUs (AMD EPYC).", "DD-RSH-CAM relaxation of the host's own cell in our DFT code (10 atoms): 126 s on 8 vCPUs (AMD EPYC).", "DD-RSH-CAM band edges of the host in our DFT code (10 atoms): 94 s on 8 vCPUs (AMD EPYC).", "HSE06 single point of a reference in our DFT code, 2 runs (1 to 2 atoms): 18 to 34 s each on 8 vCPUs (AMD EPYC).", "r²SCAN single point, with a search for lower states, in our DFT code, 3 runs (60 atoms): 42 to 69 s each on 8 vCPUs (AMD EPYC, Intel Xeon).", "r²SCAN single point of a reference in our DFT code, 2 runs (1 to 2 atoms): 4 to 11 s each on 8 vCPUs (AMD EPYC)."]}